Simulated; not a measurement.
{"formula": "BiIrO4", "space_group": "C2/c", "property": "Mössbauer parameters", "of": {"nucleus": "193Ir"}, "method": {"name": "r²SCAN", "program": "dft", "known_error": "These runs use the DFT code's usual PAW data, as the ground state did."}, "notes": ["The hyperfine field rests on the calculated magnetic order, leaves out its orbital and dipolar parts, which can be as large, and isn't given as a value. It has hardly been tested at this nucleus, and may be several times off.", "Spin–orbit coupling is left out, which can move the gradients at and beside Bi and Ir. In our tests it moved some heavy elements' by next to nothing, and Bi's in Bi₂Se₃ by over half.", "The gradients are those of the magnetic state, whose order, uneven filling of the orbitals or slight distortion can give a site a gradient or an asymmetry that the structure's symmetry forbids.", "The gradient at Ir depends on how its open d shell is filled, which spin–orbit coupling, left out here, can change. In our tests on four salts of Fe with nearly degenerate d orbitals, the splittings were mostly 1.6 to 3 times too large.", "The remaining notes are on the crystal's structure and ground state.", "Without a U, r²SCAN can turn an insulating oxide or halide with moments into a metal.", "The magnetic orders were compared without spin–orbit coupling, which is strong on Ir, and can change which is lowest.", "r²SCAN can give a metal moments that are too large, or that the real one lacks, and can choose the wrong order."], "structure": {"cell": {"a": 11.894, "b": 4.845, "c": 5.355, "beta": 106.62}, "sites": [["Bi", "4e", 0, 0.2502, 0.25], ["Ir", "4c", 0.25, 0.25, 0], ["O", "8f", 0.0962, 0.4065, 0.9656], ["O", "8f", 0.1874, 0.05, 0.6735]], "relaxed_in": "r²SCAN", "starting_structure": "a calculated one from the Open Quantum Materials Database"}, "values": {"sites": {"Ir": {"isomer_shift_mm_per_s": -0.25, "quadrupole_splitting_mm_per_s": 2.73, "Vzz_1e21_V_per_m2": 16.8, "asymmetry": 0.58, "Vzz_axis": "at 78° to its shortest bond (to O)", "contact_hyperfine_field_T": null}}}, "ground_state": {"method": "r²SCAN", "program": "dft", "energy_above_hull_meV_per_atom": 7, "magnetic_order": "antiferromagnetic"}, "notes_on_the_results": {"notes": ["The parameters are for atoms at rest. Velocities are for the γ ray of 73 keV. The splitting has the sign of eQVzz, for the ground level's tabulated quadrupole moment Q of +751 mb (Stone, IAEA, INDC(NDS)-0833, 2021).", "At Ir the calculation gives a contact hyperfine field of size 39.3 T.", "By Löwdin's projections in the DFT code, Ir's d orbitals hold 6.78 electrons, and dxy + dx²−y² − (dxz + dyz)/2 − dz² is +0.23, with z along the axis of Vzz. These counts move charge from anions to cations, so they compare only between sites with like neighbours, and to about 0.03 electron. A positive imbalance makes Vzz more positive, but uneven p orbitals, which aren't counted, often outweigh it.", "The isomer shift is against Ir metal, from the density at the nucleus by a straight line that is fitted to the measured shifts of 7 sites. So few sites make the known error itself unsure, and five of them are complex ions, which we calculated in salts of our own choice.", "The remaining notes are on the crystal's structure and ground state.", "We don't give the band gap with spin–orbit coupling, which is in doubt."]}, "run_times": {"this_property": ["r²SCAN single point with electric field gradients (24 atoms, 756 k-points, spin-polarised): 5.4 min on 16 vCPUs (Intel Xeon).", "r²SCAN single point with electric field gradients on a coarser k-mesh as a check (24 atoms, 320 k-points, spin-polarised): 2.2 min on 16 vCPUs (Intel Xeon).", "r²SCAN single point (24 atoms, 320 k-points, spin-polarised): 97 s on 16 vCPUs (AMD EPYC).", "Together these used 2.5 vCPU-hours."]}}